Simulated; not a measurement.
{"material": "amorphous Zr₀.₇Ti₀.₃O₂ on GaN", "family": "amorphous insulators on GaN and silicon carbide", "design": {"channel": "GaN", "host": "Zr", "guest": "Ti", "share": 0.3, "nitrogen": 0}, "what": "one periodic stack of amorphous Zr₀.₇Ti₀.₃O₂ and GaN(0001), with two interfaces", "formula": "Ga120Ti11Zr25H18N120O81", "method": "Quenched from the melt with the learned potential PET-MAD, and partly relaxed in r²SCAN with the channel's inner planes held. The barriers use this stack's line-up, HSE06 edges for the channel, and dielectric-dependent PBE0 edges for the vibrating glass. The channel is two mirrored halves, whose backs are capped with hydrogen and face each other across a gap.", "check_against_measurements": {"summary": "Barriers for holes were compared with 18 photoemission values from three groups, mostly of simple oxides on GaN. A change of insulator within one group's values was 0.63 eV off, against 1.03 eV for predicting no change, but among the metal oxides alone it was hardly better than predicting no change. Barriers for electrons failed the same check (1.6 eV off, no better than no change), and oxynitrides, the interface's own dipole and the other properties are unchecked.", "properties": {"barrier for holes": {"bar": "missed, with an error in a change of 0.63 eV, where 0.5 was allowed and predicting no change gives 1.03", "least_change_taken_as_resolved": "0.65 eV"}}, "failed": {"barrier for electrons": "an error in a change of 1.63 eV, against a bar of 0.50 and 1.60 for predicting no change"}}, "known_limit": "Against 12 measured cases on GaN and SiC, ten of this method's conduction edges were within about 0.8 eV, as often high as low. MgO's was about 3 eV too low, and that of an oxide of Al and Ti 1.5 eV too high. So a change in the barrier for electrons between insulators was no better than predicting none.", "caveats": ["By our own rule, a cell is partly crystallised if its cations' strongest Bragg peak is over half a perfect crystal's. Glassy ones have 0.15 to 0.4 of it, and some lie between.", "The hybrid's gaps of these glasses can miss those of real films by about 2 eV either way. Silica's is 9.9 eV against a measured 8.9 (Afanas'ev and Stesmans, 2000), and MgO's barriers on GaN are 2.3 eV for holes and 0.1 for electrons, against a measured 1.2 and 2.8 (Supardan and colleagues, 2019)."], "against_photoemission": "This very pair wasn't compared. In the check's ZrO₂ on GaN, the insulator's conduction edge over the channel's valence edge is 0.32 eV below one group's measured value, and the barrier for holes is 0.75 eV above one group's measured value. This design may miss by another amount.", "quench_ps": 14.1, "partly_crystallised": false, "strongest_bragg_peak_of_the_cations": 0.323, "barriers_ev": {"electrons": 1.279, "holes": 0.542}, "r2scan_gap_at_one_k_point_ev": 2.288, "largest_force_left_ev_angstrom": 0.045, "structure_from_learned_potential": {"lattice_angstrom": [[9.567, 5.524, 0.0], [-9.567, 5.524, 0.0], [0.0, 0.0, 45.459]], "sites_fractional": [["Ga", 0.0013, 0.5033, 0.6163], ["Ga", 0.1675, 0.8355, 0.6193], ["Ga", 0.9996, 0.0007, 0.6171], ["Ga", 0.1733, 0.3396, 0.6168], ["Ga", 0.3392, 0.6671, 0.6171], ["Ga", 0.333, 0.1687, 0.6176], ["Ga", 0.5041, 0.5007, 0.6158], ["Ga", 0.6694, 0.8391, 0.6175], ["Ga", 0.4987, 0.004, 0.617], ["Ga", 0.6701, 0.3349, 0.6165], ["Ga", 0.8351, 0.6697, 0.6152], ["Ga", 0.8369, 0.1687, 0.6187], ["N", 0.1716, 0.6704, 0.6045], ["N", 0.3316, 0.0015, 0.6034], ["N", 0.166, 0.1679, 0.6035], ["N", 0.3384, 0.5024, 0.6021], ["N", 0.5019, 0.838, 0.6033], ["N", 0.5012, 0.3318, 0.603], ["N", 0.6681, 0.6719, 0.603], ["N", 0.8361, 0.0038, 0.6032], ["N", 0.6695, 0.167, 0.6037], ["N", 0.8346, 0.5029, 0.6019], ["N", 0.0026, 0.8364, 0.6031], ["N", 0.0035, 0.3353, 0.6036], ["Ga", 0.1677, 0.6677, 0.5607], ["Ga", 0.3327, 1.0, 0.5604], ["Ga", 0.1666, 0.1667, 0.5603], ["Ga", 0.3338, 0.5003, 0.5596], ["Ga", 0.5003, 0.834, 0.5603], ["Ga", 0.4999, 0.3326, 0.56], ["Ga", 0.6667, 0.6677, 0.56], ["Ga", 0.8338, 0.0007, 0.5603], ["Ga", 0.6673, 0.1664, 0.5604], ["Ga", 0.8334, 0.5002, 0.5595], ["Ga", 0.001, 0.8342, 0.5601], ["Ga", 0.0003, 0.3331, 0.5604], ["N", 0.0, 0.5, 0.546], ["N", 0.1667, 0.8333, 0.546], ["N", 0.0, 0.0, 0.546], ["N", 0.1667, 0.3333, 0.546], ["N", 0.3333, 0.6667, 0.546], ["N", 0.3333, 0.1667, 0.546], ["N", 0.5, 0.5, 0.546], ["N", 0.6667, 0.8333, 0.546], ["N", 0.5, 0.0, 0.546], ["N", 0.6667, 0.3333, 0.546], ["N", 0.8333, 0.6667, 0.546], ["N", 0.8333, 0.1667, 0.546], ["Ga", 0.0, 0.5, 0.5029], ["Ga", 0.1667, 0.8333, 0.5029], ["Ga", 0.0, 0.0, 0.5029], ["Ga", 0.1667, 0.3333, 0.5029], ["Ga", 0.3333, 0.6667, 0.5029], ["Ga", 0.3333, 0.1667, 0.5029], ["Ga", 0.5, 0.5, 0.5029], ["Ga", 0.6667, 0.8333, 0.5029], ["Ga", 0.5, 0.0, 0.5029], ["Ga", 0.6667, 0.3333, 0.5029], ["Ga", 0.8333, 0.6667, 0.5029], ["Ga", 0.8333, 0.1667, 0.5029], ["N", 0.1667, 0.6667, 0.4889], ["N", 0.3333, 1.0, 0.4889], ["N", 0.1667, 0.1667, 0.4889], ["N", 0.3333, 0.5, 0.4889], ["N", 0.5, 0.8333, 0.4889], ["N", 0.5, 0.3333, 0.4889], ["N", 0.6667, 0.6667, 0.4889], ["N", 0.8333, 1.0, 0.4889], ["N", 0.6667, 0.1667, 0.4889], ["N", 0.8333, 0.5, 0.4889], ["N", 0.0, 0.8333, 0.4889], ["N", 1.0, 0.3333, 0.4889], ["Ga", 0.1667, 0.6667, 0.4458], ["Ga", 0.3333, 1.0, 0.4458], ["Ga", 0.1667, 0.1667, 0.4458], ["Ga", 0.3333, 0.5, 0.4458], ["Ga", 0.5, 0.8333, 0.4458], ["Ga", 0.5, 0.3333, 0.4458], ["Ga", 0.6667, 0.6667, 0.4458], ["Ga", 0.8333, 1.0, 0.4458], ["Ga", 0.6667, 0.1667, 0.4458], ["Ga", 0.8333, 0.5, 0.4458], ["Ga", 0.0, 0.8333, 0.4458], ["Ga", 1.0, 0.3333, 0.4458], ["N", 0.0, 0.5, 0.4317], ["N", 0.1667, 0.8333, 0.4317], ["N", 0.0, 0.0, 0.4317], ["N", 0.1667, 0.3333, 0.4317], ["N", 0.3333, 0.6667, 0.4317], ["N", 0.3333, 0.1667, 0.4317], ["N", 0.5, 0.5, 0.4317], ["N", 0.6667, 0.8333, 0.4317], ["N", 0.5, 0.0, 0.4317], ["N", 0.6667, 0.3333, 0.4317], ["N", 0.8333, 0.6667, 0.4317], ["N", 0.8333, 0.1667, 0.4317], ["Ga", 0.0, 0.5, 0.3887], ["Ga", 0.1667, 0.8333, 0.3887], ["Ga", 0.0, 0.0, 0.3887], ["Ga", 0.1667, 0.3333, 0.3887], ["Ga", 0.3333, 0.6667, 0.3887], ["Ga", 0.3333, 0.1667, 0.3887], ["Ga", 0.5, 0.5, 0.3887], ["Ga", 0.6667, 0.8333, 0.3887], ["Ga", 0.5, 0.0, 0.3887], ["Ga", 0.6667, 0.3333, 0.3887], ["Ga", 0.8333, 0.6667, 0.3887], ["Ga", 0.8333, 0.1667, 0.3887], ["N", 0.1667, 0.6667, 0.3746], ["N", 0.3333, 1.0, 0.3746], ["N", 0.1667, 0.1667, 0.3746], ["N", 0.3333, 0.5, 0.3746], ["N", 0.5, 0.8333, 0.3746], ["N", 0.5, 0.3333, 0.3746], ["N", 0.6667, 0.6667, 0.3746], ["N", 0.8333, 1.0, 0.3746], ["N", 0.6667, 0.1667, 0.3746], ["N", 0.8333, 0.5, 0.3746], ["N", 0.0, 0.8333, 0.3746], ["N", 1.0, 0.3333, 0.3746], ["H", 0.3333, 1.0, 0.3522], ["H", 0.1667, 0.1667, 0.3522], ["H", 0.3333, 0.5, 0.3522], ["H", 0.5, 0.8333, 0.3522], ["H", 0.6667, 0.6667, 0.3522], ["H", 0.6667, 0.1667, 0.3522], ["H", 0.8333, 0.5, 0.3522], ["H", 0.0, 0.8333, 0.3522], ["H", 1.0, 0.3333, 0.3522], ["Ga", 0.9974, 0.4966, 0.001], ["Ga", 0.1647, 0.832, 0.0007], ["Ga", 0.9998, 0.9983, 0.9997], ["Ga", 0.1649, 0.3312, 0.0014], ["Ga", 0.3336, 0.6649, 0.0021], ["Ga", 0.3331, 0.1676, 0.9999], ["Ga", 0.5012, 0.4969, 0.0001], ["Ga", 0.6677, 0.8315, 0.0006], ["Ga", 0.4997, 0.9979, 0.0004], ["Ga", 0.6669, 0.3314, 0.9996], ["Ga", 0.8351, 0.665, 0.9997], ["Ga", 0.835, 0.1672, 0.0005], ["N", 0.1658, 0.6646, 0.0141], ["N", 0.3332, 0.0001, 0.0136], ["N", 0.1659, 0.1648, 0.0145], ["N", 0.3342, 0.4983, 0.0141], ["N", 0.5006, 0.8328, 0.0148], ["N", 0.5012, 0.332, 0.0141], ["N", 0.6682, 0.6639, 0.0141], ["N", 0.8335, 0.999, 0.0137], ["N", 0.6651, 0.1643, 0.0139], ["N", 0.8313, 0.4973, 0.0144], ["N", 0.9998, 0.8321, 0.0144], ["N", 0.9997, 0.3324, 0.0154], ["Ga", 0.1663, 0.6663, 0.0573], ["Ga", 0.3335, 0.0004, 0.0569], ["Ga", 0.1665, 0.1661, 0.0572], ["Ga", 0.3337, 0.4995, 0.0573], ["Ga", 0.5006, 0.8338, 0.0575], ["Ga", 0.5004, 0.3332, 0.057], ["Ga", 0.6672, 0.6661, 0.057], ["Ga", 0.8337, 0.0, 0.0569], ["Ga", 0.6666, 0.1667, 0.057], ["Ga", 0.8328, 0.4996, 0.0571], ["Ga", 0.9998, 0.8332, 0.0571], ["Ga", 0.9999, 0.3332, 0.0576], ["N", 0.0, 0.5, 0.0712], ["N", 0.1667, 0.8333, 0.0712], ["N", 0.0, 0.0, 0.0712], ["N", 0.1667, 0.3333, 0.0712], ["N", 0.3333, 0.6667, 0.0712], ["N", 0.3333, 0.1667, 0.0712], ["N", 0.5, 0.5, 0.0712], ["N", 0.6667, 0.8333, 0.0712], ["N", 0.5, 0.0, 0.0712], ["N", 0.6667, 0.3333, 0.0712], ["N", 0.8333, 0.6667, 0.0712], ["N", 0.8333, 0.1667, 0.0712], ["Ga", 0.0, 0.5, 0.1143], ["Ga", 0.1667, 0.8333, 0.1143], ["Ga", 0.0, 0.0, 0.1143], ["Ga", 0.1667, 0.3333, 0.1143], ["Ga", 0.3333, 0.6667, 0.1143], ["Ga", 0.3333, 0.1667, 0.1143], ["Ga", 0.5, 0.5, 0.1143], ["Ga", 0.6667, 0.8333, 0.1143], ["Ga", 0.5, 0.0, 0.1143], ["Ga", 0.6667, 0.3333, 0.1143], ["Ga", 0.8333, 0.6667, 0.1143], ["Ga", 0.8333, 0.1667, 0.1143], ["N", 0.1667, 0.6667, 0.1283], ["N", 0.3333, 1.0, 0.1283], ["N", 0.1667, 0.1667, 0.1283], ["N", 0.3333, 0.5, 0.1283], ["N", 0.5, 0.8333, 0.1283], ["N", 0.5, 0.3333, 0.1283], ["N", 0.6667, 0.6667, 0.1283], ["N", 0.8333, 1.0, 0.1283], ["N", 0.6667, 0.1667, 0.1283], ["N", 0.8333, 0.5, 0.1283], ["N", 0.0, 0.8333, 0.1283], ["N", 1.0, 0.3333, 0.1283], ["Ga", 0.1667, 0.6667, 0.1714], ["Ga", 0.3333, 1.0, 0.1714], ["Ga", 0.1667, 0.1667, 0.1714], ["Ga", 0.3333, 0.5, 0.1714], ["Ga", 0.5, 0.8333, 0.1714], ["Ga", 0.5, 0.3333, 0.1714], ["Ga", 0.6667, 0.6667, 0.1714], ["Ga", 0.8333, 1.0, 0.1714], ["Ga", 0.6667, 0.1667, 0.1714], ["Ga", 0.8333, 0.5, 0.1714], ["Ga", 0.0, 0.8333, 0.1714], ["Ga", 1.0, 0.3333, 0.1714], ["N", 0.0, 0.5, 0.1855], ["N", 0.1667, 0.8333, 0.1855], ["N", 0.0, 0.0, 0.1855], ["N", 0.1667, 0.3333, 0.1855], ["N", 0.3333, 0.6667, 0.1855], ["N", 0.3333, 0.1667, 0.1855], ["N", 0.5, 0.5, 0.1855], ["N", 0.6667, 0.8333, 0.1855], ["N", 0.5, 0.0, 0.1855], ["N", 0.6667, 0.3333, 0.1855], ["N", 0.8333, 0.6667, 0.1855], ["N", 0.8333, 0.1667, 0.1855], ["Ga", 0.0, 0.5, 0.2285], ["Ga", 0.1667, 0.8333, 0.2285], ["Ga", 0.0, 0.0, 0.2285], ["Ga", 0.1667, 0.3333, 0.2285], ["Ga", 0.3333, 0.6667, 0.2285], ["Ga", 0.3333, 0.1667, 0.2285], ["Ga", 0.5, 0.5, 0.2285], ["Ga", 0.6667, 0.8333, 0.2285], ["Ga", 0.5, 0.0, 0.2285], ["Ga", 0.6667, 0.3333, 0.2285], ["Ga", 0.8333, 0.6667, 0.2285], ["Ga", 0.8333, 0.1667, 0.2285], ["N", 0.1667, 0.6667, 0.2426], ["N", 0.3333, 1.0, 0.2426], ["N", 0.1667, 0.1667, 0.2426], ["N", 0.3333, 0.5, 0.2426], ["N", 0.5, 0.8333, 0.2426], ["N", 0.5, 0.3333, 0.2426], ["N", 0.6667, 0.6667, 0.2426], ["N", 0.8333, 1.0, 0.2426], ["N", 0.6667, 0.1667, 0.2426], ["N", 0.8333, 0.5, 0.2426], ["N", 0.0, 0.8333, 0.2426], ["N", 1.0, 0.3333, 0.2426], ["H", 0.3333, 1.0, 0.265], ["H", 0.1667, 0.1667, 0.265], ["H", 0.3333, 0.5, 0.265], ["H", 0.5, 0.8333, 0.265], ["H", 0.6667, 0.6667, 0.265], ["H", 0.6667, 0.1667, 0.265], ["H", 0.8333, 0.5, 0.265], ["H", 0.0, 0.8333, 0.265], ["H", 1.0, 0.3333, 0.265], ["O", 0.141, 0.319, 0.9612], ["Zr", 0.7298, 0.632, 0.8711], ["O", 0.6836, 0.8398, 0.8542], ["O", 0.9823, 0.4916, 0.6562], ["Zr", 0.8423, 0.5024, 0.9313], ["O", 0.4173, 0.2296, 0.8581], ["O", 0.4962, 0.4987, 0.9587], ["Zr", 0.1348, 0.6833, 0.873], ["O", 0.5252, 0.4949, 0.6563], ["O", 0.9321, 0.967, 0.8159], ["O", 0.6733, 0.9913, 0.7066], ["O", 0.9727, 0.6342, 0.7762], ["Ti", 0.5545, 0.3368, 0.7479], ["O", 0.0177, 0.4691, 0.8587], ["Zr", 0.1649, 0.1641, 0.9321], ["O", 0.256, 0.5168, 0.7519], ["O", 0.8785, 0.1931, 0.8595], ["Zr", 0.6731, 0.1429, 0.9323], ["O", 0.2848, 0.4809, 0.8658], ["O", 0.6912, 0.3446, 0.6568], ["O", 0.7241, 0.5087, 0.7528], ["O", 0.65, 0.8053, 0.9607], ["Zr", 0.4243, 0.0595, 0.8687], ["Zr", 0.0819, 0.3291, 0.8738], ["O", 0.3374, 0.3593, 0.8151], ["O", 0.3313, 0.3086, 0.9072], ["O", 0.3366, 0.1981, 0.9598], ["Ti", 0.9185, 0.5283, 0.7386], ["O", 0.4711, 0.9972, 0.6581], ["O", 0.4309, 0.6849, 0.7105], ["O", 0.1155, 0.4733, 0.9106], ["Zr", 0.9825, 0.8347, 0.9283], ["O", 0.4369, 0.0334, 0.8212], ["O", 0.5098, 0.1594, 0.9107], ["O", 0.8343, 0.788, 0.9001], ["O", 0.1631, 0.0088, 0.7043], ["Zr", 0.6977, 0.8195, 0.8058], ["O", 0.669, 0.4941, 0.9127], ["O", 0.7847, 0.484, 0.8642], ["O", 0.0962, 0.6513, 0.7254], ["O", 0.784, 0.402, 0.7082], ["Ti", 0.3251, 0.8251, 0.9431], ["O", 0.7096, 0.0283, 0.9054], ["O", 0.1511, 0.2107, 0.852], ["O", 0.0927, 0.2156, 0.7757], ["O", 0.4739, 0.2192, 0.7142], ["O", 0.7843, 0.6964, 0.8279], ["Zr", 0.1203, 0.1243, 0.8106], ["Ti", 0.8208, 0.3465, 0.8573], ["O", 0.0046, 0.3802, 0.7066], ["Zr", 0.2882, 0.7142, 0.7372], ["O", 0.9935, 0.6651, 0.9073], ["O", 0.3724, 0.891, 0.7105], ["Ti", 0.3618, 0.3594, 0.8547], ["Zr", 0.1531, 0.1779, 0.6833], ["O", 0.3239, 0.7985, 0.7765], ["O", 0.5088, 0.9164, 0.8672], ["O", 0.832, 0.1833, 0.9604], ["Zr", 0.6374, 0.1498, 0.8064], ["Zr", 0.3603, 0.0529, 0.6899], ["O", 0.2548, 0.3426, 0.7117], ["Zr", 0.9929, 0.8292, 0.6848], ["Ti", 0.8771, 0.3475, 0.6788], ["O", 0.0132, 0.9926, 0.9595], ["Zr", 0.384, 0.5167, 0.7854], ["O", 0.4901, 0.6704, 0.8178], ["Ti", 0.8189, 0.0047, 0.6882], ["Ti", 0.002, 0.5004, 0.8009], ["O", 0.8303, 0.3259, 0.912], ["Zr", 0.2695, 0.8456, 0.8146], ["Zr", 0.3905, 0.5111, 0.6851], ["O", 0.1591, 0.9545, 0.8025], ["O", 0.1548, 0.5006, 0.804], ["O", 0.9876, 0.9988, 0.6595], ["O", 0.6765, 0.8781, 0.6576], ["O", 0.6824, 0.9972, 0.8051], ["O", 0.8373, 0.805, 0.7721], ["O", 0.5065, 0.689, 0.9058], ["O", 0.4928, 0.9842, 0.9583], ["O", 0.9861, 0.1372, 0.7097], ["Zr", 0.7176, 0.6883, 0.7381], ["O", 0.3133, 0.1601, 0.6585], ["O", 0.6622, 0.3283, 0.9582], ["Zr", 0.7034, 0.5042, 0.681], ["O", 0.5296, 0.534, 0.8624], ["O", 0.1439, 0.9998, 0.9109], ["O", 0.4424, 0.3909, 0.7637], ["O", 0.9787, 0.4753, 0.9607], ["O", 0.6458, 0.171, 0.8542], ["O", 0.2298, 0.8969, 0.8605], ["Zr", 0.4949, 0.328, 0.929], ["Zr", 0.0859, 0.3239, 0.7403], ["O", 0.5736, 0.6857, 0.7676], ["O", 0.8357, 0.6749, 0.6562], ["O", 0.8197, 0.8515, 0.7063], ["O", 0.2901, 0.7103, 0.845], ["O", 0.8644, 0.6644, 0.9597], ["O", 0.8236, 0.3448, 0.8157], ["O", 0.3523, 0.682, 0.9602], ["O", 0.9575, 0.406, 0.7616], ["O", 0.2917, 0.788, 0.9061], ["O", 0.1772, 0.8268, 0.9596], ["Ti", 0.0158, 0.3471, 0.9372], ["O", 0.0253, 0.2096, 0.9119], ["Zr", 0.9586, 0.7834, 0.8028], ["Zr", 0.5034, 0.8549, 0.6816], ["Zr", 0.4542, 0.6944, 0.8616], ["O", 0.1488, 0.8428, 0.6596], ["O", 0.3814, 0.6647, 0.6568], ["O", 0.8487, 0.1776, 0.6602], ["O", 0.5827, 0.2232, 0.7725], ["Ti", 0.7036, 0.0138, 0.866], ["O", 0.8726, 0.6598, 0.7116], ["Ti", 0.5063, 0.6626, 0.9431], ["O", 0.0539, 0.6864, 0.8279], ["O", 0.5712, 0.5331, 0.7092], ["O", 0.215, 0.3533, 0.6569]]}, "structure_after_r2scan": {"lattice_angstrom": [[9.567, 5.524, 0.0], [-9.567, 5.524, 0.0], [0.0, 0.0, 45.459]], "sites_fractional": [["Ga", 0.0005, 0.502, 0.6163], ["Ga", 0.1664, 0.8345, 0.6193], ["Ga", 0.9987, 0.9998, 0.6173], ["Ga", 0.1725, 0.338, 0.6168], ["Ga", 0.3387, 0.6661, 0.617], ["Ga", 0.332, 0.1674, 0.6177], ["Ga", 0.5031, 0.4996, 0.6159], ["Ga", 0.6683, 0.8383, 0.6176], ["Ga", 0.4975, 0.0026, 0.6171], ["Ga", 0.6692, 0.334, 0.6164], ["Ga", 0.8342, 0.6685, 0.6153], ["Ga", 0.8359, 0.1678, 0.6187], ["N", 0.1709, 0.6695, 0.6044], ["N", 0.3308, 0.0005, 0.6034], ["N", 0.1653, 0.1667, 0.6034], ["N", 0.3376, 0.5013, 0.602], ["N", 0.5013, 0.8373, 0.6032], ["N", 0.5002, 0.3308, 0.6029], ["N", 0.6675, 0.6712, 0.603], ["N", 0.8352, 0.003, 0.6032], ["N", 0.6685, 0.166, 0.6037], ["N", 0.8342, 0.5023, 0.6019], ["N", 0.0016, 0.8356, 0.6031], ["N", 0.0027, 0.3344, 0.6035], ["Ga", 0.1676, 0.6677, 0.5608], ["Ga", 0.3327, 0.9999, 0.5605], ["Ga", 0.1664, 0.1666, 0.5604], ["Ga", 0.3337, 0.5002, 0.5597], ["Ga", 0.5003, 0.8341, 0.5604], ["Ga", 0.4997, 0.3325, 0.5601], ["Ga", 0.6667, 0.6677, 0.5601], ["Ga", 0.8337, 0.0007, 0.5604], ["Ga", 0.667, 0.1662, 0.5605], ["Ga", 0.8334, 0.5002, 0.5596], ["Ga", 0.0009, 0.8341, 0.5603], ["Ga", 0.0002, 0.333, 0.5605], ["N", 0.0, 0.5, 0.546], ["N", 0.1667, 0.8333, 0.546], ["N", 0.0, 0.0, 0.546], ["N", 0.1667, 0.3333, 0.546], ["N", 0.3333, 0.6667, 0.546], ["N", 0.3333, 0.1667, 0.546], ["N", 0.5, 0.5, 0.546], ["N", 0.6667, 0.8333, 0.546], ["N", 0.5, 0.0, 0.546], ["N", 0.6667, 0.3333, 0.546], ["N", 0.8333, 0.6667, 0.546], ["N", 0.8333, 0.1667, 0.546], ["Ga", 0.0, 0.5, 0.5029], ["Ga", 0.1667, 0.8333, 0.5029], ["Ga", 0.0, 0.0, 0.5029], ["Ga", 0.1667, 0.3333, 0.5029], ["Ga", 0.3333, 0.6667, 0.5029], ["Ga", 0.3333, 0.1667, 0.5029], ["Ga", 0.5, 0.5, 0.5029], ["Ga", 0.6667, 0.8333, 0.5029], ["Ga", 0.5, 0.0, 0.5029], ["Ga", 0.6667, 0.3333, 0.5029], ["Ga", 0.8333, 0.6667, 0.5029], ["Ga", 0.8333, 0.1667, 0.5029], ["N", 0.1667, 0.6667, 0.4889], ["N", 0.3333, 1.0, 0.4889], ["N", 0.1667, 0.1667, 0.4889], ["N", 0.3333, 0.5, 0.4889], ["N", 0.5, 0.8333, 0.4889], ["N", 0.5, 0.3333, 0.4889], ["N", 0.6667, 0.6667, 0.4889], ["N", 0.8333, 1.0, 0.4889], ["N", 0.6667, 0.1667, 0.4889], ["N", 0.8333, 0.5, 0.4889], ["N", 0.0, 0.8333, 0.4889], ["N", 1.0, 0.3333, 0.4889], ["Ga", 0.1667, 0.6667, 0.4458], ["Ga", 0.3333, 1.0, 0.4458], ["Ga", 0.1667, 0.1667, 0.4458], ["Ga", 0.3333, 0.5, 0.4458], ["Ga", 0.5, 0.8333, 0.4458], ["Ga", 0.5, 0.3333, 0.4458], ["Ga", 0.6667, 0.6667, 0.4458], ["Ga", 0.8333, 1.0, 0.4458], ["Ga", 0.6667, 0.1667, 0.4458], ["Ga", 0.8333, 0.5, 0.4458], ["Ga", 0.0, 0.8333, 0.4458], ["Ga", 1.0, 0.3333, 0.4458], ["N", 0.0, 0.5, 0.4317], ["N", 0.1667, 0.8333, 0.4317], ["N", 0.0, 0.0, 0.4317], ["N", 0.1667, 0.3333, 0.4317], ["N", 0.3333, 0.6667, 0.4317], ["N", 0.3333, 0.1667, 0.4317], ["N", 0.5, 0.5, 0.4317], ["N", 0.6667, 0.8333, 0.4317], ["N", 0.5, 0.0, 0.4317], ["N", 0.6667, 0.3333, 0.4317], ["N", 0.8333, 0.6667, 0.4317], ["N", 0.8333, 0.1667, 0.4317], ["Ga", 0.0, 0.5, 0.3887], ["Ga", 0.1667, 0.8333, 0.3887], ["Ga", 0.0, 0.0, 0.3887], ["Ga", 0.1667, 0.3333, 0.3887], ["Ga", 0.3333, 0.6667, 0.3887], ["Ga", 0.3333, 0.1667, 0.3887], ["Ga", 0.5, 0.5, 0.3887], ["Ga", 0.6667, 0.8333, 0.3887], ["Ga", 0.5, 0.0, 0.3887], ["Ga", 0.6667, 0.3333, 0.3887], ["Ga", 0.8333, 0.6667, 0.3887], ["Ga", 0.8333, 0.1667, 0.3887], ["N", 0.1667, 0.6667, 0.3746], ["N", 0.3333, 1.0, 0.3746], ["N", 0.1667, 0.1667, 0.3746], ["N", 0.3333, 0.5, 0.3746], ["N", 0.5, 0.8333, 0.3746], ["N", 0.5, 0.3333, 0.3746], ["N", 0.6667, 0.6667, 0.3746], ["N", 0.8333, 1.0, 0.3746], ["N", 0.6667, 0.1667, 0.3746], ["N", 0.8333, 0.5, 0.3746], ["N", 0.0, 0.8333, 0.3746], ["N", 1.0, 0.3333, 0.3746], ["H", 0.3333, 1.0, 0.3522], ["H", 0.1667, 0.1667, 0.3522], ["H", 0.3333, 0.5, 0.3522], ["H", 0.5, 0.8333, 0.3522], ["H", 0.6667, 0.6667, 0.3522], ["H", 0.6667, 0.1667, 0.3522], ["H", 0.8333, 0.5, 0.3522], ["H", 0.0, 0.8333, 0.3522], ["H", 1.0, 0.3333, 0.3522], ["Ga", 0.997, 0.497, 0.0005], ["Ga", 0.1644, 0.8328, 0.0004], ["Ga", 0.9994, 0.999, 0.9995], ["Ga", 0.1641, 0.3324, 0.0007], ["Ga", 0.3332, 0.6656, 0.0018], ["Ga", 0.3324, 0.1684, 0.9996], ["Ga", 0.5009, 0.4978, 0.9998], ["Ga", 0.6667, 0.8317, 0.0002], ["Ga", 0.4993, 0.9984, 0.0003], ["Ga", 0.6663, 0.3321, 0.9993], ["Ga", 0.8349, 0.6657, 0.9994], ["Ga", 0.8347, 0.168, 0.0001], ["N", 0.1654, 0.6653, 0.0139], ["N", 0.3328, 0.0008, 0.0134], ["N", 0.1654, 0.166, 0.0142], ["N", 0.3338, 0.4989, 0.0139], ["N", 0.5001, 0.8332, 0.0147], ["N", 0.5007, 0.3327, 0.0139], ["N", 0.6679, 0.6647, 0.0139], ["N", 0.8329, 0.9995, 0.0135], ["N", 0.665, 0.1652, 0.0137], ["N", 0.8312, 0.498, 0.0142], ["N", 0.9996, 0.8328, 0.0142], ["N", 0.9992, 0.3332, 0.0151], ["Ga", 0.1661, 0.6663, 0.0571], ["Ga", 0.3334, 0.0005, 0.0568], ["Ga", 0.1664, 0.1664, 0.0569], ["Ga", 0.3335, 0.4995, 0.0571], ["Ga", 0.5005, 0.8338, 0.0574], ["Ga", 0.5004, 0.3334, 0.0568], ["Ga", 0.6672, 0.6663, 0.0568], ["Ga", 0.8335, 0.0001, 0.0567], ["Ga", 0.6665, 0.1668, 0.0568], ["Ga", 0.8327, 0.4997, 0.0569], ["Ga", 0.9997, 0.8332, 0.057], ["Ga", 0.9999, 0.3333, 0.0574], ["N", 0.0, 0.5, 0.0712], ["N", 0.1667, 0.8333, 0.0712], ["N", 0.0, 0.0, 0.0712], ["N", 0.1667, 0.3333, 0.0712], ["N", 0.3333, 0.6667, 0.0712], ["N", 0.3333, 0.1667, 0.0712], ["N", 0.5, 0.5, 0.0712], ["N", 0.6667, 0.8333, 0.0712], ["N", 0.5, 0.0, 0.0712], ["N", 0.6667, 0.3333, 0.0712], ["N", 0.8333, 0.6667, 0.0712], ["N", 0.8333, 0.1667, 0.0712], ["Ga", 0.0, 0.5, 0.1143], ["Ga", 0.1667, 0.8333, 0.1143], ["Ga", 0.0, 0.0, 0.1143], ["Ga", 0.1667, 0.3333, 0.1143], ["Ga", 0.3333, 0.6667, 0.1143], ["Ga", 0.3333, 0.1667, 0.1143], ["Ga", 0.5, 0.5, 0.1143], ["Ga", 0.6667, 0.8333, 0.1143], ["Ga", 0.5, 0.0, 0.1143], ["Ga", 0.6667, 0.3333, 0.1143], ["Ga", 0.8333, 0.6667, 0.1143], ["Ga", 0.8333, 0.1667, 0.1143], ["N", 0.1667, 0.6667, 0.1283], ["N", 0.3333, 1.0, 0.1283], ["N", 0.1667, 0.1667, 0.1283], ["N", 0.3333, 0.5, 0.1283], ["N", 0.5, 0.8333, 0.1283], ["N", 0.5, 0.3333, 0.1283], ["N", 0.6667, 0.6667, 0.1283], ["N", 0.8333, 1.0, 0.1283], ["N", 0.6667, 0.1667, 0.1283], ["N", 0.8333, 0.5, 0.1283], ["N", 0.0, 0.8333, 0.1283], ["N", 1.0, 0.3333, 0.1283], ["Ga", 0.1667, 0.6667, 0.1714], ["Ga", 0.3333, 1.0, 0.1714], ["Ga", 0.1667, 0.1667, 0.1714], ["Ga", 0.3333, 0.5, 0.1714], ["Ga", 0.5, 0.8333, 0.1714], ["Ga", 0.5, 0.3333, 0.1714], ["Ga", 0.6667, 0.6667, 0.1714], ["Ga", 0.8333, 1.0, 0.1714], ["Ga", 0.6667, 0.1667, 0.1714], ["Ga", 0.8333, 0.5, 0.1714], ["Ga", 0.0, 0.8333, 0.1714], ["Ga", 1.0, 0.3333, 0.1714], ["N", 0.0, 0.5, 0.1855], ["N", 0.1667, 0.8333, 0.1855], ["N", 0.0, 0.0, 0.1855], ["N", 0.1667, 0.3333, 0.1855], ["N", 0.3333, 0.6667, 0.1855], ["N", 0.3333, 0.1667, 0.1855], ["N", 0.5, 0.5, 0.1855], ["N", 0.6667, 0.8333, 0.1855], ["N", 0.5, 0.0, 0.1855], ["N", 0.6667, 0.3333, 0.1855], ["N", 0.8333, 0.6667, 0.1855], ["N", 0.8333, 0.1667, 0.1855], ["Ga", 0.0, 0.5, 0.2285], ["Ga", 0.1667, 0.8333, 0.2285], ["Ga", 0.0, 0.0, 0.2285], ["Ga", 0.1667, 0.3333, 0.2285], ["Ga", 0.3333, 0.6667, 0.2285], ["Ga", 0.3333, 0.1667, 0.2285], ["Ga", 0.5, 0.5, 0.2285], ["Ga", 0.6667, 0.8333, 0.2285], ["Ga", 0.5, 0.0, 0.2285], ["Ga", 0.6667, 0.3333, 0.2285], ["Ga", 0.8333, 0.6667, 0.2285], ["Ga", 0.8333, 0.1667, 0.2285], ["N", 0.1667, 0.6667, 0.2426], ["N", 0.3333, 1.0, 0.2426], ["N", 0.1667, 0.1667, 0.2426], ["N", 0.3333, 0.5, 0.2426], ["N", 0.5, 0.8333, 0.2426], ["N", 0.5, 0.3333, 0.2426], ["N", 0.6667, 0.6667, 0.2426], ["N", 0.8333, 1.0, 0.2426], ["N", 0.6667, 0.1667, 0.2426], ["N", 0.8333, 0.5, 0.2426], ["N", 0.0, 0.8333, 0.2426], ["N", 1.0, 0.3333, 0.2426], ["H", 0.3333, 1.0, 0.265], ["H", 0.1667, 0.1667, 0.265], ["H", 0.3333, 0.5, 0.265], ["H", 0.5, 0.8333, 0.265], ["H", 0.6667, 0.6667, 0.265], ["H", 0.6667, 0.1667, 0.265], ["H", 0.8333, 0.5, 0.265], ["H", 0.0, 0.8333, 0.265], ["H", 1.0, 0.3333, 0.265], ["O", 0.141, 0.3236, 0.9605], ["Zr", 0.7266, 0.6303, 0.8715], ["O", 0.6805, 0.8376, 0.854], ["O", 0.982, 0.4901, 0.6561], ["Zr", 0.84, 0.5032, 0.9311], ["O", 0.408, 0.2208, 0.8579], ["O", 0.4951, 0.4988, 0.9585], ["Zr", 0.1302, 0.6774, 0.8734], ["O", 0.5234, 0.4919, 0.656], ["O", 0.9295, 0.9628, 0.8151], ["O", 0.6702, 0.9884, 0.7067], ["O", 0.9649, 0.6265, 0.777], ["Ti", 0.5486, 0.3307, 0.7478], ["O", 0.0124, 0.4645, 0.8566], ["Zr", 0.1625, 0.1657, 0.932], ["O", 0.2528, 0.5132, 0.7518], ["O", 0.873, 0.1896, 0.8594], ["Zr", 0.6712, 0.1424, 0.9324], ["O", 0.2814, 0.4765, 0.8654], ["O", 0.6905, 0.3442, 0.6565], ["O", 0.7183, 0.5017, 0.7521], ["O", 0.6469, 0.8062, 0.9603], ["Zr", 0.4196, 0.0542, 0.8692], ["Zr", 0.0772, 0.3267, 0.8727], ["O", 0.336, 0.356, 0.8149], ["O", 0.3299, 0.3078, 0.9072], ["O", 0.3342, 0.1972, 0.9596], ["Ti", 0.9133, 0.5227, 0.7395], ["O", 0.4669, 0.9917, 0.658], ["O", 0.4264, 0.6811, 0.7103], ["O", 0.1087, 0.4773, 0.9089], ["Zr", 0.9811, 0.8361, 0.9281], ["O", 0.4327, 0.0284, 0.8214], ["O", 0.5086, 0.1587, 0.9105], ["O", 0.8325, 0.7882, 0.9001], ["O", 0.1596, 0.0051, 0.7043], ["Zr", 0.6941, 0.8155, 0.8056], ["O", 0.6664, 0.493, 0.9125], ["O", 0.7842, 0.484, 0.8643], ["O", 0.0912, 0.6456, 0.7258], ["O", 0.784, 0.3997, 0.708], ["Ti", 0.324, 0.8259, 0.9433], ["O", 0.7041, 0.0248, 0.9058], ["O", 0.1458, 0.2085, 0.8512], ["O", 0.0921, 0.2111, 0.7753], ["O", 0.4708, 0.2168, 0.7136], ["O", 0.7801, 0.6931, 0.8282], ["Zr", 0.1183, 0.1191, 0.8102], ["Ti", 0.8138, 0.3419, 0.8573], ["O", 0.0046, 0.376, 0.7061], ["Zr", 0.2835, 0.7102, 0.7375], ["O", 0.9909, 0.6661, 0.9071], ["O", 0.3668, 0.8854, 0.7102], ["Ti", 0.3587, 0.3553, 0.8544], ["Zr", 0.1514, 0.175, 0.6837], ["O", 0.3163, 0.7921, 0.7768], ["O", 0.5047, 0.9122, 0.8666], ["O", 0.8324, 0.1852, 0.9601], ["Zr", 0.6317, 0.1435, 0.8061], ["Zr", 0.3557, 0.0472, 0.6898], ["O", 0.2518, 0.3401, 0.7114], ["Zr", 0.9893, 0.8252, 0.685], ["Ti", 0.8771, 0.3458, 0.6788], ["O", 0.0122, 0.9944, 0.9593], ["Zr", 0.381, 0.5131, 0.7851], ["O", 0.4866, 0.6664, 0.8176], ["Ti", 0.8165, 0.0017, 0.6884], ["Ti", 0.9979, 0.4963, 0.8023], ["O", 0.8275, 0.3257, 0.9116], ["Zr", 0.266, 0.841, 0.8152], ["Zr", 0.3882, 0.5079, 0.685], ["O", 0.1558, 0.9491, 0.8023], ["O", 0.1513, 0.4965, 0.8036], ["O", 0.9858, 0.9972, 0.6593], ["O", 0.6745, 0.8765, 0.6576], ["O", 0.6779, 0.9918, 0.8038], ["O", 0.8325, 0.7965, 0.7723], ["O", 0.5053, 0.6846, 0.9054], ["O", 0.4923, 0.9856, 0.9584], ["O", 0.9828, 0.1338, 0.7095], ["Zr", 0.7137, 0.6842, 0.7381], ["O", 0.3103, 0.1555, 0.6583], ["O", 0.6613, 0.3289, 0.958], ["Zr", 0.7014, 0.5011, 0.6812], ["O", 0.5268, 0.5291, 0.8618], ["O", 0.1401, 0.002, 0.9104], ["O", 0.4374, 0.387, 0.7629], ["O", 0.9783, 0.4775, 0.9602], ["O", 0.641, 0.1663, 0.8541], ["O", 0.2255, 0.8909, 0.8608], ["Zr", 0.4925, 0.3265, 0.929], ["Zr", 0.082, 0.3209, 0.7406], ["O", 0.5693, 0.6827, 0.7672], ["O", 0.8337, 0.6722, 0.6562], ["O", 0.817, 0.8484, 0.7062], ["O", 0.2853, 0.704, 0.8455], ["O", 0.8617, 0.6646, 0.9593], ["O", 0.8151, 0.3381, 0.8156], ["O", 0.35, 0.6816, 0.9599], ["O", 0.9522, 0.4004, 0.7617], ["O", 0.2917, 0.7896, 0.9063], ["O", 0.1752, 0.8278, 0.9593], ["Ti", 0.0147, 0.3504, 0.9363], ["O", 0.025, 0.2133, 0.9114], ["Zr", 0.9541, 0.7781, 0.8033], ["Zr", 0.5009, 0.851, 0.682], ["Zr", 0.4509, 0.6896, 0.8612], ["O", 0.1459, 0.8412, 0.6595], ["O", 0.3819, 0.6627, 0.6564], ["O", 0.8465, 0.1758, 0.66], ["O", 0.5762, 0.2159, 0.7722], ["Ti", 0.6988, 0.0094, 0.8664], ["O", 0.8682, 0.6563, 0.7116], ["Ti", 0.5038, 0.6616, 0.943], ["O", 0.0514, 0.6825, 0.828], ["O", 0.5685, 0.5316, 0.7088], ["O", 0.2132, 0.3492, 0.6567]]}, "definitions": "The barrier for holes is the channel's valence edge less the insulator's, and that for electrons is the insulator's conduction edge less the channel's. By our own rule, the glass's valence edge passes over one filled level for every 20 anions, which in oxides usually puts it 0.2 to 0.7 eV under the highest, and with nitrogen can put it further. Its conduction edge passes over up to as many empty levels that are spread over fewer than ten atoms.", "run_times": ["r²SCAN and HSE06 on the channel's crystal (4 atoms): 11 s on 16 vCPUs (Intel Xeon).", "melt, quench and vibrations of the glass with PET-MAD, 6 runs (99 atoms): 1,515 to 1,631 s each on 4 vCPUs (AMD EPYC).", "r²SCAN relaxation of the glass in the DFT code, 6 runs (99 atoms): 95 to 451 s each on 16 vCPUs (AMD EPYC, Intel Xeon).", "levels of the glass in the DFT code, once with HSE06 and twice with dielectric-dependent PBE0, 6 runs (99 atoms): 178 to 382 s each on 16 vCPUs (AMD EPYC, Intel Xeon).", "melt and quench of the insulator on the channel with PET-MAD, 10 runs (285 atoms): 731 to 1,541 s each on 16 vCPUs (AMD EPYC, Intel Xeon).", "r²SCAN relaxation of the stack in the DFT code, 10 runs (375 atoms): 369 to 845 s each on 16 vCPUs (AMD EPYC, Intel Xeon)."]}